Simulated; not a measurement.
{"formula": "InGa3N4", "space_group": "P3m1", "property": "point defect", "of": {"defect": "Ga on In's site"}, "method": {"name": "DD-RSH-CAM supercell at one k-point, with the atoms held where r²SCAN left them after a search in PBEsol, and corrected for its size", "program": "VASP 6.6.1, with our DFT code for the band gap and the permittivities, and pydefect 0.10.1 for the correction"}, "notes": ["Charges from +2 to −2 were calculated, in a supercell of 72 atoms whose images lie 9.8 Å apart. There, at one mean-value k-point, away from Γ, VASP relaxed 16 defect structures with PBEsol, and then, with r²SCAN, the best at each charge that the defect held. A relaxation stops, often at its first step in the second functional, once it is predicted to gain under 4 meV more in the first or 8 meV in the second, and that gain is counted. One that runs out of steps may have up to 50 meV left. The size correction (after Kumagai and Oba) uses a static permittivity of 10.8 to 11.2 by axis.", "An electron that might trap itself beside it wasn't sought."], "caution": "Some of these results are doubtful; see the notes after them.", "values": {"stable_charges": null, "transition_levels": null}, "structure": {"cell": {"a": 3.267, "c": 10.718}, "sites": [["In", "1a", 0, 0, 0], ["Ga", "1a", 0, 0, 0.4997], ["Ga", "1b", "1/3", "2/3", 0.2605], ["Ga", "1b", "1/3", "2/3", 0.7387], ["N", "1a", 0, 0, 0.2031], ["N", "1a", 0, 0, 0.6814], ["N", "1b", "1/3", "2/3", 0.4422], ["N", "1b", "1/3", "2/3", 0.9181]], "relaxed_in": "r²SCAN", "starting_structure": "a calculated one from the Alexandria database"}, "ground_state": {"method": "r²SCAN", "program": "our DFT code", "energy_above_hull_meV_per_atom": 64, "magnetic_order": "none"}, "notes_on_the_results": {"notes": ["VASP then ran DD-RSH-CAM on two of the defect's structures and on the perfect cell, with the atoms held. Those are the states that were stable in r²SCAN or might become so, and the hybrid hasn't tested any other charge. The valence-band top is the perfect cell's highest level, moved by r²SCAN's step from its k-point to the true top, and the gap of 2.1 eV is DD-RSH-CAM's by our DFT code. DD-RSH-CAM's share of exact exchange falls from 100% at short range to 16% at long range, which is the inverse of the crystal's electronic permittivity, and is half way between at 0.3 Å.", "Its levels in DD-RSH-CAM aren't settled, since at a charge of +1 a carrier has a wide orbital, which in so small a cell gains up to 0.3 eV too much by exchange with itself.", "Counting from the valence-band top, the study from r²SCAN's energies, in HSE06's gap of 1.9 eV, has no level in the gap.", "These further numbers aren't settled. By DD-RSH-CAM's own states, at +1 and 0, (+1/0) lies 0.19 eV above the valence-band top. The energy of so spread a hole depends on the cell. At its one k-point, the perfect crystal's highest filled level lies 0.10 eV below the valence-band top, and the hole gains up to 0.31 eV by exchange with itself.", "The remaining notes are on the crystal's structure and ground state.", "At its size, the gap in r²SCAN is typically 20 to 40% too narrow, by our tests, and can be under half the real one."], "on_the_method": {"known_error": "This sort of defect wasn't checked systematically, but donors' levels deeper than 0.1 eV were 0.4 eV from measured ones on average, and anion vacancies' 0.2 eV."}}, "run_times": {"this_property": ["Our DFT code, r²SCAN DFPT permittivity and Born charges with their ground state (8 atoms, 225 k-points, 972-point k-mesh for the density and further k-points of its own for the field's response): 67 s on 16 vCPUs (AMD EPYC).", "Our DFT code, RPA@r²SCAN dielectric matrix at one q-point with its ground state (8 atoms, 9 k-points, 889 empty bands, 150 eV screening cutoff): 14 s on 4 vCPUs (AMD EPYC).", "Our DFT code, DD-RSH-CAM single point (8 atoms, 192 k-points): 38 s on 16 vCPUs (AMD EPYC).", "Our DFT code, r²SCAN single point (8 atoms, 144 k-points): 4 s on 4 vCPUs (AMD EPYC).", "Our DFT code, HSE06 single point (8 atoms, 192 k-points): 21 s on 16 vCPUs (AMD EPYC).", "Our DFT code, r²SCAN single point with band energies (8 atoms, 225 k-points, bands at 4 k-points): 5 s on 4 vCPUs (AMD EPYC).", "Our DFT code, r²SCAN DFPT Γ-point phonons, permittivity and Born charges with their ground state (8 atoms, 225 k-points, 972-point k-mesh for the density and further k-points of its own for the field's response): 68 s on 16 vCPUs (AMD EPYC).", "pydefect, finite-size charge corrections, 17 runs: 2 to 3 s each on 4 vCPUs (AMD EPYC), summing to 39 s.", "Its runs, timed or not, include those on the perfect crystal, and the semilocal search for the defect's structures."]}}